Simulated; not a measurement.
{"formula": "HgIn2Te4", "space_group": "I-42m", "property": "relaxed structure and ground state", "method": {"name": "vdW-DF-cx", "program": "VASP 6.6.1", "in_general": "The crystal is relaxed with density functional theory in VASP, a plane-wave PAW code, using vdW-DF-cx, a nonlocal van der Waals functional, with spin. DFT starts from a learned potential's guess (PET-MAD or PET-OMat) where that lies near the starting structure, and from the starting structure too where the guess goes far. A few collinear magnetic orders are tried wherever a moment survives, and the relaxation keeps the starting symmetry unless such an order lowers it. All this is at 0 K, for perfectly ordered crystals, without zero-point energy, spin–orbit coupling or a Hubbard U. VASP gives the energies, forces and stresses, and our own optimiser moves the atoms and the cell, with the stress corrected for the finite cutoff.", "caveats": ["Spin–orbit coupling, which is left out, may narrow or close this gap. In our tests on 257 tellurides, pooled over methods from PBE and r²SCAN to hybrids and G₀W₀, it took 0.2 eV off the gap in the median, and up to 0.6.", "Two orderings of Hg and In have been reported. This is the one in I-42m, and the one in I-4 is calculated apart."]}, "values": {"volume_Å3_per_atom": 34.46, "density_g_per_cm3": 6.48, "formation_energy_eV_per_atom": -0.223, "band_gap_eV": 0.35, "least_direct_gap_eV": 0.35, "magnetic_order": "none"}, "structure": {"cell": {"a": 6.212, "c": 12.501}, "sites": [["Hg", "2a", 0, 0, 0], ["In", "4d", 0, 0.5, 0.25], ["Te", "8i", 0.2841, 0.2841, 0.11]], "relaxed_in": "vdW-DF-cx", "starting_structure": "a guess, made by ordering Hg and In as in a defect stannite, in the cell of an entry of the Crystallography Open Database", "before_relaxation": {"space_group": "I-42m", "cell": {"a": 6.186, "c": 12.37}, "sites": [["Hg", "2a", 0, 0, 0], ["In", "4d", 0, 0.5, 0.25], ["Te", "8i", 0.273, 0.273, 0.113]]}}, "notes_on_the_results": {"notes": ["Relaxed HgIn₂Te₄: space group I-42m, 7 atoms in the primitive cell, 34.46 Å³ per atom, 6.48 g/cm³", "Neighbours: Hg has 4 Te at 2.85 Å [HgTe₄ tetrahedron, angles 103 to 122°]. In has 4 Te at 2.82 Å [InTe₄ tetrahedron, angles 103 to 113°]. Te has 2 In at 2.82 Å and 1 Hg at 2.85 Å.", "Formation energy: −0.223 eV per atom, from β-Hg (space group I4/mmm; vdW-DF-cx puts this form 13 meV per atom lower than α-Hg), tetragonal In (space group I4/mmm) and trigonal Te (space group P3_121).", "Magnetism: no moments survive from a start with parallel spins.", "Band gap (vdW-DF-cx): 0.35 eV, direct, at Γ. Spin–orbit coupling, which is left out, may narrow or close this gap. In our tests on 257 tellurides, pooled over methods from PBE and r²SCAN to hybrids and G₀W₀, it took 0.2 eV off the gap in the median, and up to 0.6."]}, "run_times": {"this_calculation": ["The learned potential PET-MAD, first guess at the structure, which DFT may not use (7 atoms): 16 s on 4 vCPUs (AMD EPYC).", "VASP, vdW-DF-cx single point, 3 runs (7 atoms): from 27 s (75 k-points) to 43 s (128 k-points) on 16 vCPUs, summing to 1.7 min.", "The learned potential PET-OMat, finite-difference Hessian to precondition DFT's relaxation (7 atoms): 11 s on 4 vCPUs (AMD EPYC).", "VASP, vdW-DF-cx relaxation (7 atoms, 36 k-points, 4 steps): 2.1 min on 16 vCPUs (AMD EPYC).", "VASP, vdW-DF-cx single point with band energies (7 atoms, 75 k-points, bands at 96 k-points): 94 s on 16 vCPUs (AMD EPYC).", "Together these used 88 vCPU-minutes."]}}